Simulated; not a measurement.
{"formula": "LuMnO3", "space_group": "P6_3cm", "property": "magnetic ordering temperature, exchange couplings and magnons", "method": {"name": "r²SCAN linear response, with a classical Monte Carlo", "program": "The DFT code and UppASD 6.0.2"}, "notes": ["These values belong to the calculated collinear order, which may well not be the real one, and another order would have others.", "The spins are turned slightly, with all the electrons free to relax, and the energy is mapped on E = −Σ J e·e over pairs of unit vectors, so a positive J favours parallel spins.", "The response leaves out the U with which the crystal was relaxed.", "The model leaves out anisotropy, which can hold a collinear order against a small gain.", "The Curie–Weiss temperature is much rougher than an ordering temperature, and can have the wrong sign where couplings compete.", "A coupling's neighbours are the number of such pairs that an atom of its first site has, on average.", "With the same couplings, quantum spins S would have mean-field and Curie–Weiss temperatures (S + 1)/S times as large as these classical ones.", "The remaining notes are on the crystal's structure and ground state.", "In our tests on oxides, the gap in r²SCAN with a U missed measured ones by 0.5 eV on average, and was about as often too wide as too narrow.", "r²SCAN+U can choose the wrong magnetic order, or give one to a crystal that really has none."], "caution": "Some of these results are doubtful; see the notes after them.", "structure": {"cell": {"a": 6.03, "c": 11.391}, "sites": [["Lu", "2a", 0, 0, 0], ["Lu", "4b", "1/3", "2/3", 0.0462], ["Mn", "6c", 0.3335, 0, 0.2762], ["O", "2a", 0, 0, 0.3022], ["O", "4b", "1/3", "2/3", 0.2541], ["O", "6c", 0.304, 0, 0.1117], ["O", "6c", 0.3624, 0, 0.4403]], "relaxed_in": "r²SCAN+U (U = 1.7 eV on Mn)", "starting_structure": "a measured one from the Crystallography Open Database"}, "values": {"curie_temperature_K": null, "mean_field_temperature_K": null, "curie_weiss_temperature_K": -298, "model_keeps_the_order": false, "magnon_bandwidth_meV": null, "mean_spins_with_what_they_induce_μB": {"Mn": 3.87}, "chief_couplings": [{"pair": "Mn–Mn", "distance_Å": 3.48, "neighbours": 6, "spins": "67% opposed", "J_meV": -14.4}, {"pair": "Mn–Mn", "distance_Å": 6.03, "neighbours": 12, "spins": "22% opposed", "J_meV": {"from": 0.1, "to": 1.2}}, {"pair": "Mn–Mn", "distance_Å": 6.97, "neighbours": 6, "spins": "67% opposed", "J_meV": 0.7}, {"pair": "Mn–Mn", "distance_Å": 6.97, "neighbours": 6, "spins": "44% opposed", "J_meV": 0.0}]}, "measured": ["The measured magnetic order is antiferromagnetic, in a 120° pattern within the triangular layers, at 2 K, by neutron diffraction, on a single crystal (Lewtas et al., arXiv:1007.5490, 2010).", "The measured Néel temperature is 90 K, by magnetic susceptibility, on a polycrystal (Tomuta et al., arXiv:cond-mat/0103609, 2001).", "A real order can be non-collinear, or repeat over a longer distance than any of the few arrangements that are calculated."], "ground_state": {"method": "r²SCAN+U", "program": "dft", "energy_above_hull_meV_per_atom": 0, "magnetic_order": "ferrimagnetic", "kind_of_order_is_decided_in_this_method": false}, "notes_on_the_results": {"notes": ["In this calculation it is an insulator.", "All of one atom's couplings add up to: Mn +32.4 meV. In such a sum each counts as positive where it favours this order. The model fades them out between 7 and 14 Å, and each sum is of the faded ones, though the chief couplings are given whole. In the model, parallel spins lie 55 meV per spin above this order, with the structure held.", "Cooled in UppASD, the model ends in a spiral or canted state, 6.9 meV per spin below this order. That gain is 29.6% of the cooled state's energy. In that state the Mn–Mn pairs at 3.48 Å that are parallel in this order have a mean cosine of −0.50, and the Mn–Mn pairs at 3.48 Å that are opposed in this order have a mean cosine of −0.50.", "In a classical Monte Carlo (UppASD) the cooled state orders at 64 K, against 179 K in mean field. Since that state isn't the collinear order that was calculated, neither of its temperatures is given as a value. Couplings from small turns may not hold so far from the calculated order, so they suggest only that turning some spins would lower it. In one direction its order has next to no stiffness, since its layers or chains are hardly coupled or since couplings cancel, and a lone layer or chain of such spins never quite orders. So the Monte Carlo's figure is only an estimate: the temperature at which the order spreads across the finite sample that was simulated, or across one of its layers. Whether and where the real crystal orders would depend on its anisotropy and on quantum fluctuations, which are left out. In a ferrimagnet the Curie–Weiss temperature describes only the susceptibility far above the transition, and says little about the transition itself.", "The response is on a k-mesh of 108 points, with a smearing of 0.05 eV.", "For Cr, Mn, Fe and Ni, r²SCAN's couplings are usually too strong (judging by Alaei et al., arXiv:2504.15764). Classical spins order too low, which partly hides that in the temperature.", "The remaining notes are on the crystal's structure and ground state.", "The magnetic order is undecided, since the lowest states are too close to rank with confidence.", "The gap depends on the order: in r²SCAN+U and on the same k-points, another state, with opposed spins and no net moment, has a gap that is 0.07 eV wider."]}, "run_times": {"this_property": ["r²SCAN single point (30 atoms, 48 k-points, spin-polarised, light settings): 50 s on 16 vCPUs (Intel Xeon).", "r²SCAN single point with exchange couplings (30 atoms, 108 k-points, spin-polarised): 7.7 min on 16 vCPUs (Intel Xeon).", "UppASD, classical Heisenberg Monte Carlo temperature scan with the model's ground state (6 spins and 582 couplings per cell, supercells of some thousands of spins): 9.1 min on 2 vCPUs (AMD EPYC).", "Together these used 2.6 vCPU-hours."]}}